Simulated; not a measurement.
{"material": "amorphous SiO₂/largely crystalline HfO₂ with an oxide layer of 75% Sr and 25% Al", "family": "dipole layers between amorphous silica and largely crystalline hafnia", "design": {"dopant": "Al", "codopant": "Sr", "share": 75}, "added_cations_1e14_per_cm2": {"Al": 1.81, "Sr": 5.44}, "method": "Learned potentials made this structure. NEP89 quenched the two films, and PET-MAD relaxed them, and then, with every mass set to 25 u, melted the middle of the stack at 5000 K, held it at 3200 K for 4.5 ps, cooled it to 1400 K in 9 ps and then to 100 K, and relaxed it. r²SCAN at 500 eV (PAW, Γ point, dipole correction) then relaxed it for up to 12 steps, towards 0.12 eV/Å. Atoms tagged 0 stayed where the potentials put them, and those tagged 2 moved as one body. The undoped stacks' and crystalline oxides' values were calculated beforehand in the DFT code, with the same PAW files. A threshold shift is the vacuum step of a blank, which is the same stack with a layer of HfO₂, less this stack's.", "check_against_measurements": "This method missed its check: for six elements, differences between mean shifts were 0.32 V off, where 0.25 was allowed and predicting no change gives 0.44. That supports a large change's direction, and not its size. The other quantities are unchecked. Measured with Al alone, in other stacks: +40 mV for each 10¹⁴/cm² (Suarez-Segovia et al., IEEE Electron Device Letters), and +0.12 V for 0.56 nm of its oxide (Zheng et al., IEEE Transactions on Electron Devices, 2022). Measured with Sr alone, in other stacks: the most negative of five caps of unknown dose (Kirsch et al., Applied Physics Letters, 2008), whose shifts were 0.25 to 0.6 V in size (Sivasubramani et al., VLSI Symposium 2007).", "limits": "There is no silicon channel, gate metal or fixed charge, and the layer was put at the interface by hand. The potentials have no explicit long-range electrostatics. PET-MAD's energies favour large dipoles more than r²SCAN's do, so it probably exaggerates differences between layers. The slab's free faces can set its gap. The melt's height is fixed by an assumed volume for each oxide, which the added thickness mostly repeats.", "note": "This is one small glass. Its step scatters from glass to glass by 0.6 to 1.2 V, depending on the layer, so only the mean of many is a prediction. A state's shares are as the DFT code divides it among the atoms, and another division would give other shares.", "zero_of_the_shifts": "The blank only adds HfO₂ to HfO₂, which should shift nothing, yet its vacuum step lies 0.26 ± 0.05 V from that of the stack with no layer, for an unknown cause. So the zero of these shifts is unsure by about that much, and those from the blank were mostly more negative than the measured ones.", "threshold_shift_of_all_cells_V": {"mean": -0.864, "standard_error": 0.083, "cells": 128, "mean_from_the_stack_with_no_layer": -0.599}, "r2SCAN": {"vacuum_step_hafnia_less_silica_eV": -0.436, "slab_gap_eV": 3.881, "highest_filled_state_shares": {"Si": 0.0, "O": 0.95, "Hf": 0.03, "Sr": 0.02, "Al": 0.0}, "lowest_empty_state_shares": {"Si": 0.0, "O": 0.4, "Hf": 0.59, "Sr": 0.0, "Al": 0.0}, "threshold_shift_V": -1.043, "largest_force_left_eV_per_angstrom": 0.068, "dopants": {"Al": {"effective_coordination_number": 3.89, "oxygen_bond_angstrom": 1.764, "share_of_its_oxygens_on_Si": 0.38, "share_of_its_oxygens_on_Hf": 0.62}, "Sr": {"effective_coordination_number": 5.48, "oxygen_bond_angstrom": 2.55, "share_of_its_oxygens_on_Si": 0.5, "share_of_its_oxygens_on_Hf": 0.54}}, "Si_O_Si_bridges": 43, "oxygens_on_one_Si": 10, "O_O_bonds": 0}, "structure_from_the_learned_potentials": {"cell_angstrom": [10.5, 10.5, 29.0], "elements": "Si O Si O O O O O O Si O O Si O O O Si O O O Si O O O Si O O O O O Si O Si Si Si Si Si Si O O O O O Si Si O O O Si O O Si O Si Si O O Si O Si O O O O Si O O O O O Si O O Hf O O O O O O O O Hf Hf O Hf O O Hf O O O O O O O O O Hf Hf Hf Hf Hf Hf Hf O Hf O O O O O Hf Hf Hf Hf O O O Hf O O O Hf O O O Hf O O O O O Hf Hf O O O O Hf O Hf O O O Sr Sr O Sr Sr O O O Sr Al O O Al O O Sr", "tags": "00101001100001000111111100000101000011100011011011010110011001000110111021122122111211212121211222121211122111121121221122221122221212211212122111111111111111111", "positions_angstrom": [[4.132, 8.754, 6.032], [2.688, 8.373, 5.33], [9.388, 8.988, 14.158], [7.721, 10.191, 6.393], [1.849, 5.401, 12.769], [3.812, 10.216, 6.64], [1.936, 1.716, 6.151], [3.734, 3.196, 10.15], [2.332, 8.275, 12.213], [5.612, 3.394, 6.744], [0.353, 2.418, 8.24], [10.269, 0.332, 6.746], [8.254, 7.881, 8.568], [9.307, 2.498, 10.427], [8.756, 3.938, 8.003], [3.432, 5.638, 8.45], [9.342, 2.672, 8.834], [1.345, 1.857, 10.489], [4.02, 7.477, 14.987], [6.166, 2.607, 10.86], [3.787, 8.064, 11.59], [5.665, 5.12, 10.336], [4.679, 9.391, 12.15], [1.443, 6.378, 10.133], [0.407, 1.832, 6.702], [3.043, 1.366, 8.42], [9.001, 9.326, 8.55], [4.945, 4.82, 6.321], [0.233, 7.231, 5.652], [10.006, 6.456, 11.881], [9.237, 6.753, 6.09], [3.541, 7.881, 9.947], [8.638, 3.799, 6.376], [2.546, 6.866, 9.075], [3.883, 5.871, 6.895], [1.753, 7.31, 6.178], [0.918, 5.649, 11.509], [6.142, 2.733, 12.505], [3.365, 0.689, 11.038], [9.83, 2.774, 5.875], [2.514, 5.866, 6.0], [5.71, 3.415, 8.348], [0.128, 2.082, 12.776], [9.426, 6.662, 16.472], [7.04, 8.724, 6.174], [5.437, 4.264, 12.757], [0.404, 9.552, 13.898], [8.46, 1.379, 8.356], [5.314, 3.598, 9.892], [8.755, 8.48, 12.71], [4.424, 7.41, 6.92], [8.545, 7.14, 11.725], [5.634, 8.903, 5.37], [5.776, 5.636, 11.885], [0.168, 2.703, 11.325], [9.16, 6.843, 7.713], [8.917, 5.226, 5.662], [2.883, 1.836, 9.966], [8.204, 7.516, 10.156], [3.354, 1.25, 6.852], [6.888, 8.104, 7.696], [0.456, 4.221, 10.952], [7.098, 3.296, 6.079], [4.581, 2.198, 6.34], [8.854, 0.055, 7.506], [9.519, 7.748, 15.22], [2.931, 0.246, 13.739], [1.863, 7.658, 7.797], [7.279, 6.23, 12.2], [4.68, 6.791, 12.096], [4.021, 0.345, 12.505], [8.114, 7.74, 5.428], [9.16, 1.52, 23.615], [6.944, 1.422, 18.33], [8.141, 5.088, 19.997], [6.352, 1.518, 23.666], [9.161, 5.023, 23.613], [5.316, 8.436, 19.839], [1.422, 3.269, 21.854], [3.917, 8.519, 23.616], [2.882, 3.27, 17.942], [0.108, 5.151, 19.471], [1.625, 8.664, 18.086], [10.456, 10.267, 23.242], [5.304, 1.837, 19.39], [4.018, 3.362, 19.59], [3.912, 1.525, 23.611], [2.263, 5.223, 16.038], [7.789, 1.52, 22.143], [2.782, 1.497, 19.982], [3.953, 6.768, 21.657], [0.346, 3.3, 17.808], [9.167, 8.521, 23.616], [7.478, 2.584, 13.274], [5.202, 4.935, 19.314], [3.909, 5.023, 23.617], [6.35, 5.018, 23.667], [3.946, 3.276, 21.657], [4.087, 6.178, 16.341], [5.206, 6.769, 23.242], [6.728, 8.485, 18.294], [2.54, 5.02, 22.141], [9.471, 3.361, 19.476], [9.386, 6.752, 19.579], [4.229, 6.727, 19.556], [6.672, 3.27, 21.853], [10.458, 6.769, 23.238], [2.845, 6.802, 18.039], [8.099, 3.051, 18.076], [8.066, 1.334, 20.036], [0.065, 1.581, 19.632], [9.198, 3.268, 21.659], [1.576, 4.945, 17.996], [1.509, 1.56, 18.055], [7.788, 5.02, 22.142], [4.166, 10.292, 19.569], [9.2, 10.268, 21.658], [1.102, 5.02, 23.664], [2.703, 5.038, 19.964], [9.556, 10.256, 19.531], [1.101, 1.518, 23.67], [6.358, 8.521, 23.668], [6.675, 10.268, 21.85], [5.201, 3.27, 23.24], [5.43, 6.983, 17.754], [5.042, 4.592, 15.828], [6.676, 6.771, 21.856], [5.208, 10.268, 23.241], [1.425, 10.27, 21.854], [3.951, 10.266, 21.659], [0.112, 8.407, 19.564], [9.201, 6.771, 21.656], [1.46, 1.394, 15.93], [2.544, 8.521, 22.142], [2.538, 1.52, 22.143], [2.975, 10.344, 17.967], [0.403, 10.291, 17.964], [1.428, 6.771, 21.848], [9.04, 5.213, 15.972], [10.452, 3.268, 23.242], [0.323, 6.802, 17.353], [7.793, 8.52, 22.144], [1.108, 8.518, 23.665], [2.786, 8.622, 19.917], [8.051, 8.486, 19.968], [4.487, 9.677, 15.841], [1.678, 7.186, 14.343], [6.945, 1.335, 16.289], [0.899, 10.077, 11.617], [3.241, 3.556, 14.476], [6.718, 8.842, 16.239], [5.644, 10.217, 18.156], [4.965, 1.607, 12.977], [6.918, 4.947, 17.369], [7.674, 10.265, 16.164], [8.231, 10.205, 17.925], [8.355, 7.076, 17.718], [1.583, 10.417, 15.0], [8.682, 10.283, 14.776], [1.951, 9.031, 16.039], [9.132, 2.603, 14.858]]}, "structure_after_r2SCAN": {"cell_angstrom": [10.5, 10.5, 29.0], "elements": "Si O Si O O O O O O Si O O Si O O O Si O O O Si O O O Si O O O O O Si O Si Si Si Si Si Si O O O O O Si Si O O O Si O O Si O Si Si O O Si O Si O O O O Si O O O O O Si O O Hf O O O O O O O O Hf Hf O Hf O O Hf O O O O O O O O O Hf Hf Hf Hf Hf Hf Hf O Hf O O O O O Hf Hf Hf Hf O O O Hf O O O Hf O O O Hf O O O O O Hf Hf O O O O Hf O Hf O O O Sr Sr O Sr Sr O O O Sr Al O O Al O O Sr", "tags": "00101001100001000111111100000101000011100011011011010110011001000110111021122122111211212121211222121211122111121121221122221122221212211212122111111111111111111", "positions_angstrom": [[4.132, 8.754, 6.032], [2.688, 8.373, 5.33], [9.162, 9.198, 13.749], [7.721, 10.191, 6.393], [1.748, 5.345, 12.496], [3.812, 10.216, 6.64], [1.936, 1.716, 6.151], [3.749, 3.223, 10.146], [2.238, 8.275, 12.072], [5.612, 3.394, 6.744], [0.353, 2.418, 8.24], [10.269, 0.332, 6.746], [8.254, 7.881, 8.568], [9.351, 2.398, 10.429], [8.756, 3.938, 8.003], [3.432, 5.638, 8.45], [9.342, 2.672, 8.834], [1.399, 1.927, 10.563], [3.606, 7.47, 14.511], [6.205, 2.595, 10.808], [3.742, 8.031, 11.599], [5.678, 5.136, 10.273], [4.599, 9.362, 12.164], [1.3, 6.528, 10.015], [0.407, 1.832, 6.702], [3.043, 1.366, 8.42], [9.001, 9.326, 8.55], [4.945, 4.82, 6.321], [0.233, 7.231, 5.652], [9.927, 6.509, 11.827], [9.237, 6.753, 6.09], [3.539, 7.865, 9.932], [8.638, 3.799, 6.376], [2.546, 6.866, 9.075], [3.883, 5.871, 6.895], [1.753, 7.31, 6.178], [0.779, 5.667, 11.3], [6.12, 2.715, 12.464], [3.416, 0.609, 10.834], [9.83, 2.774, 5.875], [2.514, 5.866, 6.0], [5.71, 3.415, 8.348], [0.271, 2.677, 12.822], [9.084, 6.796, 15.968], [7.04, 8.724, 6.174], [5.386, 4.223, 12.648], [0.149, 9.746, 13.338], [8.46, 1.379, 8.356], [5.339, 3.601, 9.89], [8.51, 8.578, 12.377], [4.424, 7.41, 6.92], [8.423, 7.118, 11.643], [5.634, 8.903, 5.37], [5.73, 5.6, 11.84], [0.191, 2.859, 11.265], [9.16, 6.843, 7.713], [8.917, 5.226, 5.662], [2.902, 1.873, 9.946], [8.101, 7.403, 10.074], [3.354, 1.25, 6.852], [6.888, 8.104, 7.696], [0.3, 4.317, 10.573], [7.098, 3.296, 6.079], [4.581, 2.198, 6.34], [8.854, 0.055, 7.506], [9.275, 7.944, 14.8], [2.756, 0.363, 13.464], [1.863, 7.658, 7.797], [7.229, 6.18, 12.187], [4.64, 6.756, 12.037], [3.961, 0.356, 12.352], [8.114, 7.74, 5.428], [8.734, 1.58, 23.04], [6.49, 1.477, 17.733], [7.714, 5.136, 19.399], [5.924, 1.578, 23.091], [8.734, 5.083, 23.038], [4.92, 8.468, 19.29], [0.994, 3.329, 21.279], [3.49, 8.579, 23.042], [2.459, 3.314, 17.406], [-0.318, 5.186, 18.942], [1.215, 8.722, 17.578], [10.029, 10.327, 22.667], [4.866, 1.863, 18.829], [3.628, 3.416, 19.028], [3.485, 1.585, 23.036], [1.803, 5.254, 15.562], [7.362, 1.58, 21.568], [2.357, 1.557, 19.423], [3.526, 6.828, 21.082], [-0.086, 3.353, 17.247], [8.74, 8.581, 23.041], [7.461, 2.623, 13.228], [4.797, 4.981, 18.72], [3.482, 5.083, 23.042], [5.924, 5.078, 23.092], [3.519, 3.336, 21.082], [3.663, 6.158, 15.841], [4.779, 6.83, 22.667], [6.345, 8.524, 17.73], [2.113, 5.081, 21.566], [9.007, 3.402, 18.898], [8.994, 6.806, 19.033], [3.846, 6.782, 18.998], [6.245, 3.33, 21.278], [10.031, 6.83, 22.663], [2.45, 6.86, 17.506], [7.708, 3.072, 17.407], [7.642, 1.442, 19.452], [-0.359, 1.651, 19.098], [8.771, 3.328, 21.084], [1.169, 4.987, 17.513], [1.119, 1.607, 17.586], [7.361, 5.08, 21.567], [3.772, 10.34, 19.017], [8.774, 10.328, 21.083], [0.675, 5.08, 23.089], [2.297, 5.085, 19.402], [9.124, 10.327, 18.969], [0.674, 1.579, 23.095], [5.931, 8.581, 23.093], [6.248, 10.329, 21.275], [4.774, 3.33, 22.665], [5.041, 7.037, 17.175], [4.596, 4.563, 15.378], [6.25, 6.831, 21.281], [4.782, 10.328, 22.666], [0.998, 10.33, 21.279], [3.524, 10.326, 21.084], [-0.308, 8.474, 19.036], [8.774, 6.831, 21.081], [1.086, 1.496, 15.453], [2.117, 8.581, 21.567], [2.11, 1.58, 21.568], [2.581, 10.412, 17.43], [0.002, 10.353, 17.444], [1.0, 6.832, 21.273], [8.755, 5.364, 15.393], [10.025, 3.328, 22.668], [-0.047, 6.89, 16.883], [7.366, 8.58, 21.568], [0.681, 8.578, 23.09], [2.379, 8.681, 19.364], [7.642, 8.557, 19.397], [4.138, 9.641, 15.38], [1.231, 7.183, 14.006], [6.309, 1.288, 15.749], [0.881, 9.82, 11.024], [2.609, 3.446, 14.11], [6.401, 8.868, 15.669], [5.251, 10.228, 17.636], [4.939, 1.563, 12.828], [6.551, 5.003, 16.709], [7.253, 10.355, 15.591], [7.823, 10.313, 17.352], [7.974, 7.134, 17.172], [1.286, 10.525, 14.534], [8.458, 10.467, 14.383], [1.542, 9.102, 15.539], [9.187, 2.877, 14.78]]}, "run_times": ["melt and quench of 2 cells with the learned potential PET-MAD, 64 runs (161 atoms): 2,512 to 5,317 s each on 4 vCPUs (AMD EPYC, Intel Xeon).", "r²SCAN relaxation, 128 runs (161 atoms): 124 to 1,238 s each on 16 vCPUs (AMD EPYC, Intel Xeon).", "HSE06 single point, 4 runs (161 atoms): 548 to 778 s each on 16 vCPUs (AMD EPYC, Intel Xeon)."]}